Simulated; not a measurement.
{"formula": "C10H12MnN6O2Se2", "space_group": "P2_1/c", "property": "refractive index and optical absorption", "method": {"name": "r²SCAN+rVV10 by independent particles, moved to HSE06's gap, without excitons, local fields, phonons or spin–orbit coupling", "program": "dft", "known_error": "We have no test on magnets, and in our tests on 54 other crystals with direct gaps over 1.2 eV, it missed the refractive index measured below the gap by 3% on average."}, "notes": ["The onsets share the error of HSE06's gap. In our tests on eight chalcogenides of divalent manganese, HSE06 missed the measured gap by 0.3 eV on average, and was about 1 eV too narrow in the one oxide.", "Coordinates of k are in the reciprocal axes of the conventional cell.", "The remaining notes are on the crystal's structure and ground state.", "Without a U, the gap in r²SCAN+rVV10 of a compound with moments on an open d shell can be several times too narrow.", "r²SCAN+rVV10 can choose the wrong magnetic order, or give one to a crystal that really has none."], "caution": "Some of these results are doubtful; see the notes after them.", "structure": {"cell": {"a": 9.109, "b": 9.346, "c": 10.525, "beta": 116.86}, "sites": [["Mn", "2a", 0, 0, 0], ["C", "4e", 0.0825, 0.1809, 0.4414], ["C", "4e", 0.2299, 0.2349, 0.6765], ["C", "4e", 0.253, 0.0088, 0.5869], ["C", "4e", 0.2945, 0.6482, 0.4414], ["C", "4e", 0.2989, 0.0995, 0.7027], ["O", "4e", 0.1406, 0.562, 0.7192], ["N", "4e", 0.1205, 0.2239, 0.0458], ["N", "4e", 0.1446, 0.0498, 0.456], ["N", "4e", 0.1872, 0.5912, 0.4542], ["H", "4e", -0.0058, 0.2142, 0.3353], ["H", "4e", 0.13, 0.5283, 0.8048], ["H", "4e", 0.2438, 0.6157, 0.7572], ["H", "4e", 0.2635, 0.1864, 0.2608], ["H", "4e", 0.3041, 0.598, 0.0978], ["H", "4e", 0.3868, 0.0671, 0.8087], ["Se", "4e", 0.4554, 0.7336, 0.4178]], "relaxed_in": "r²SCAN+rVV10", "starting_structure": "a measured one from the Crystallography Open Database"}, "values": {"refractive_index_at_long_wavelengths": 1.72, "electronic_permittivity": 2.96, "refractive_index_at_589_nm": 1.75, "refractive_index_at_589_nm_by_polarisation": {"nearly perpendicular to the ab plane": 1.71, "along b": 1.76, "at 4° from a": 1.8}, "birefringence_at_long_wavelengths": 0.074, "birefringence_at_589_nm": 0.09, "abbe_number": 28, "onset_of_direct_absorption_at_1_per_μm_eV": 4.24, "onset_above_band_gap_eV": 0.91, "onset_of_direct_absorption_at_10_per_μm_eV": 4.39, "direct_absorption_at_589_nm_per_μm": 0, "efficiency_of_an_ideal_solar_cell_0.5_μm_thick_by_direct_absorption_percent": 0.6}, "ground_state": {"method": "r²SCAN+rVV10", "program": "dft", "energy_above_hull_meV_per_atom": 227, "magnetic_order": "antiferromagnetic", "kind_of_order_is_decided_in_this_method": false}, "notes_on_the_results": {"notes": ["Every transition is moved up by 1.67 eV, which makes the least direct gap 3.34 eV, as in HSE06. That is also its band gap, to within 0.02 eV.", "The transition across r²SCAN+rVV10's least direct gap, at the zone-boundary point k = (0.5, 0.5, 0), is forbidden or nearly so: its Kane energy 2|p|²/m is under 0.01 eV. The first transition at that point whose mean Kane energy is 1 eV or more lies 2.83 eV higher.", "Direct absorption that is under 1 per μm, but can still matter in a thick piece, begins at the least direct gap of 3.34 eV.", "Some polarisation reaches 1 per μm at 3.51 eV, but from 3.59 to 4.23 eV none does, and only at 4.32 eV do they all. The first polarisation lies at 17° from a and the last at 6° from c, 52° apart. In between, the strongest absorption falls back to 0.20 per μm, at 4.20 eV.", "Up to 10 eV, the mean ε₂, smoothed by 0.1 eV, has 6 peaks, of which the lowest in energy and the most prominent are 0.84 at 4.5 eV, 1.9 at 6.2 eV, 5.4 at 7.0 eV and 3.3 at 8.3 eV.", "The shift exceeds the gap that it corrects, so the strength of the absorption near the edge is uncertain. Where that absorption is strong, the index is uncertain too, even at long wavelengths. In a magnet one shift for all transitions is crude, and those within an ion's own shell, which colour many such crystals, are missing.", "A weaker band lies below the main absorption, and the onset at 1 per μm may be either's.", "The remaining notes are on the crystal's structure and ground state.", "Its volume ends 5% smaller than in the measured structure from which it began. The calculation leaves out thermal and zero-point expansion.", "The magnetic order is undecided, since the lowest states are too close to rank with confidence. The spins lie 7.0 Å or more apart and hardly couple, so they would be paramagnetic at all but the lowest temperatures."]}, "run_times": {"this_property": ["HSE06 single point with band energies (66 atoms, 12 k-points, bands at 6 k-points, spin-polarised): 83 s on 32 vCPUs (Intel Xeon).", "r²SCAN+rVV10 single point with independent-particle optics (66 atoms, 48 k-points, 24-point k-mesh for the optics, 330 bands, k·p interpolation between the k-points, spin-polarised): 3.7 min on 16 vCPUs (Intel Xeon).", "r²SCAN+rVV10 single point with independent-particle optics (66 atoms, 48 k-points, 1 k-point for the optics, 100 empty bands, spin-polarised): 4.2 min on 16 vCPUs (Intel Xeon).", "Together these used 2.9 vCPU-hours."]}}